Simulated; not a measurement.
{"fragment": "CH3N", "formula": "CH3N", "face": "CoAl(110)", "about": "Part of a network of reactions for the thermal atomic layer deposition of CoAl on itself. The slab was cut from the crystal at rev-vdW-DF2's lattice (a = 2.839 Å), and is 6.2 Å thick, with its lowest 50% of atoms held and Al and Co outermost. It's the face that NiAl and RhAl have lowest in rev-vdW-DF2, and its surface energy is 5% above that of CoAl's own lowest, (210), at the middle of the film's range of chemical potentials. In rev-vdW-DF2's tests of this slab with Cl, CO and an adatom, a finer k-mesh than the energies' moved an energy of adsorption by up to 0.02 eV (0.8%), a wider cell (where the site was the same) by 0.006 eV (0.3%), and more held layers by 0.04 eV (1.9%), where the percentages are of those energies' mean size. The clean slab has no moment in rev-vdW-DF2, but r²SCAN+rVV10 has a magnetic state that is 41 meV an atom lower, which isn't used.", "method": "Plane-wave PAW DFT. rev-vdW-DF2 made the structures and vibrations, from starts that learned potentials proposed, and r²SCAN+rVV10, optB88-vdW and RPBE are single points on those structures. optB88-vdW is close kin to rev-vdW-DF2, so their agreement shows little, and RPBE has no dispersion, so it binds large fragments too weakly. A star marks what is adsorbed. Each fragment is alone in its cell on a clean face, where a film that grows is crowded and rough. Energies are electronic, with no zero-point energy unless they say so. The slab is Al32Co32, with its lowest 32 atoms held, in a cell of 0.91 nm² by 22.5 Å, with a dipole correction. Its k-mesh is 2×2 shifted for structures and 3×3 shifted for energies, which are extrapolated from a Gaussian smearing of 0.2 eV. Each energy had a search for lower electronic states. rev-vdW-DF2's also tested for a magnet, and the other methods have spin only where it found one. Free molecules and solids were relaxed in rev-vdW-DF2 too, in cells and meshes of their own, and each method has one cutoff for them and the slab. Atoms count as bonded within 1.22 times the sum of their covalent radii plus 0.1 Å, and hollows of different stacking aren't told apart. Wavenumbers are with the slab held still, so by the reduced mass the stretch of a bond to one of its atoms is too low, by up to about half where that atom is much the lighter.", "search": "The learned potential PET-MAD relaxed 40 starts, which were made by docking it at random sites. It then tried 16 changes to the lowest. Another learned potential relaxed 96 more starts. DFT relaxed 3 of the proposed structures.", "known_errors": ["Against 9 binding energies of H, O and small molecules on Ru, Rh and Ir, derived from measurements, the mean absolute error was 0.33 eV (29% of the mean size) in rev-vdW-DF2, 0.49 (43%) in r²SCAN+rVV10, 0.33 (29%) in optB88-vdW and 0.29 (25%) in RPBE. In rev-vdW-DF2, all of them were too strong. RPBE's error is mostly that of NH₃ and two alkanes, which it binds too weakly or not at all. In rev-vdW-DF2, 7 differences between them of over 0.2 eV (0.61 on average) were 25% off, and 100% had the right sign. So rev-vdW-DF2 missed our pass mark (0.2 eV and 25%, with differences under 50% off and 85% right in sign). Trends between faces are barely tested. No measured case had a halogen, a precursor or a large ligand, or was on Mo or a compound.", "A random 75 early fragments were searched again, about three times as hard and from another seed. In rev-vdW-DF2 that found a state over 0.1 eV lower (3% of a mean formation energy) in 6 of them, by at most 0.8 eV. The larger ones among them had had about 50 to 65 starts on PET-MAD, where later ones have 112."], "first_starts_that_became_something_else_on_PET-MAD": {"CH2N* + H*": 1}, "formation_energy_eV": {"reaction": "CH4(g) + NH3(g) → CH3N* + 2 H2(g)", "rev-vdW-DF2": 0.24, "r²SCAN+rVV10": 0.34, "optB88-vdW": 0.18, "RPBE": 1.08, "range": "0.90 eV, 196% of their mean size (0.16 eV without RPBE)", "signs": "agree"}, "in_rev-vdW-DF2": {"bonded": "N to 1 Al and 2 Co", "bonds_to_the_slab_Å": {"N5–Al(s)": [1.86], "N5–Co(s)": [1.92, 1.92]}, "own_bonds_Å": {"C1–H2": 1.1, "C1–H3": 1.1, "C1–H4": 1.1, "C1–N5": 1.46}, "bader_charge_e": -1.0, "bader_charges_e": {"C1": 0.34, "H2": 0.01, "H3": 0.01, "H4": 0.0, "N5": -1.37}, "work_function_eV": {"clean": 5.0, "with_it": 4.68}, "d_band_centre_of_the_bonded_atoms_when_clean_eV": -0.72, "largest_move_of_a_slab_atom_Å": 0.2, "wavenumbers_cm-1": "147 151 168 372 380 434 1062 1067 1093 1384 1418 1426 2890 2952 2957", "poses_and_their_eV_above_it_on_the_structures_mesh": [["N to 1 Al and 2 Co", 0.0], ["N to 2 Al and 2 Co", 0.26], ["C to 1 Co; H to 1 Co; N to 1 Al and 2 Co", 0.36]], "structure_Å": "C1 0.00 0.00 2.52; H2 0.17 0.99 2.98; H3 -0.89 -0.45 2.99; H4 0.87 -0.64 2.75; N5 -0.20 0.14 1.08; Al(s) -1.47 1.04 0.06; Co(s) -0.36 -1.34 -0.12; Co(s) 1.14 0.78 -0.12"}, "run_times": ["a search for a fragment's poses with the learned potential PET-MAD (69 atoms): 125 s on 16 vCPUs (AMD EPYC).", "relaxations with a learned potential, and not DFT (69 atoms): 10 s on one shared H100.", "rev-vdW-DF2 relaxation of a slab, 4 runs (64 to 69 atoms): 17 to 144 s each on 16 vCPUs (AMD EPYC).", "rev-vdW-DF2 single point on a slab, with a search for lower electronic states, 3 runs (64 to 69 atoms): 11 to 367 s each on 16 vCPUs (AMD EPYC, Intel Xeon).", "r²SCAN+rVV10 single point on a slab, with a search for lower electronic states, 2 runs (64 to 69 atoms): 62 to 102 s each on 16 vCPUs (AMD EPYC).", "optB88-vdW single point on a slab, with a search for lower electronic states, 2 runs (64 to 69 atoms): 23 to 35 s each on 16 vCPUs (AMD EPYC).", "RPBE single point on a slab, with a search for lower electronic states, 2 runs (64 to 69 atoms): 15 to 26 s each on 16 vCPUs (AMD EPYC).", "rev-vdW-DF2 force constants of an adsorbate by finite differences in the DFT code (69 atoms): 421 s on 16 vCPUs (AMD EPYC)."]}